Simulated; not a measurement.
{"formula": "Ba2GeO4", "space_group": "P2_1/c", "property": "point defect", "of": {"defect": "Ge vacancy"}, "method": {"name": "r²SCAN supercell at one k-point, searched from several starting structures in PBEsol, corrected for its size, and set against HSE06's band edges", "program": "VASP 6.6.1, with our DFT code for the band edges and the permittivity, and pydefect 0.10.1 for the correction", "known_error": "This sort of defect wasn't checked systematically, but donors' levels deeper than 0.1 eV were 0.4 eV from measured ones on average, and anion vacancies' 0.6 eV, and localised holes were up to 0.8 eV too deep; formation energies were 0.5 eV off for Schottky and Frenkel pairs, nearly all in halides, and a like calculation of neutral oxygen vacancies was 0.8 eV off."}, "notes": ["Charges from +4 to −4 were calculated, in a supercell of 56 atoms whose images lie 9.7 Å apart. There, at one mean-value k-point, away from Γ, VASP relaxed 72 defect structures with PBEsol, and then, with r²SCAN, the best at each charge that the defect held. A relaxation stops, often at its first step in the second functional, once it is predicted to gain under 4 meV more in the first or 8 meV in the second, and that gain is counted. One that runs out of steps may have up to 50 meV left. The size correction (after Kumagai and Oba) uses a static permittivity of 13 to 21 by axis.", "At a charge of −2 or above, the vacancy's holes can bond the anions around it in many ways. So further starting structures brought those anions together, or moved one towards the empty site. The most promising new structures, if any, were also relaxed in r²SCAN, and count where it finds them clearly lower. A still lower one isn't ruled out.", "The remaining notes are on the crystal's structure and ground state.", "The gap in r²SCAN is typically 20 to 30% too narrow, by our tests."], "caution": "Some of these results are doubtful; see the notes after them.", "structure": {"cell": {"a": 6.01, "b": 7.61, "c": 11.832, "beta": 118.13}, "sites": [["Ba", "4e", 0.0355, -0.0012, 0.3028], ["Ba", "4e", 0.3192, 0.658, 0.5793], ["Ge", "4e", 0.336, 0.2209, 0.5805], ["O", "4e", 0.1459, 0.1805, 0.1399], ["O", "4e", 0.231, 0.1826, 0.9269], ["O", "4e", 0.299, 0.5074, 0.073], ["O", "4e", 0.3457, 0.7222, 0.3249]], "relaxed_in": "r²SCAN", "starting_structure": "a calculated one from the Alexandria database"}, "values": {"host_band_gap_eV": 5.83, "stable_charges": [3, 2, 1, 0, -2, -3, -4], "further_charges_may_be_stable": true, "transition_levels": [{"charges": "+3/+2", "above_valence_band_eV": 0.82, "below_conduction_band_eV": 5.01}, {"charges": "+2/+1", "above_valence_band_eV": 1.68, "below_conduction_band_eV": 4.14}, {"charges": "+1/0", "above_valence_band_eV": 2.28, "below_conduction_band_eV": 3.55}, {"charges": "0/-2", "above_valence_band_eV": 2.77, "below_conduction_band_eV": 3.06}, {"charges": "-2/-3", "above_valence_band_eV": null, "below_conduction_band_eV": null}, {"charges": "-3/-4", "above_valence_band_eV": 3.36, "below_conduction_band_eV": 2.46, "kind": "hole localised at the defect"}], "formation_energy_with_fermi_level_at_valence_band_top_eV": {"+3": -1.86, "+2": -1.04, "+1": 0.64, "0": 2.92, "-1": 5.74, "-2": 8.45, "-3": 11.53, "-4": 14.89}, "formation_energy_with_fermi_level_in_mid_gap_eV": 2.63, "growth_for_these_energies": {"favours_the_defect": "most", "chemical_potentials_from_elements_at_0_K_eV": {"Ge": -5.58}, "in_equilibrium_with": ["O₂ gas at 1000 K and 1 bar", "solid Ba₃GeO₅ from the Materials Project"]}, "opposite_growth": {"chemical_potentials_from_elements_at_0_K_eV": {"Ge": 0.0}, "in_equilibrium_with": ["elemental Ge"], "adds_to_formation_energy_eV": 5.58}, "unpaired_electrons": {"+3": 1, "+2": 0, "+1": 1, "0": 0, "-2": 0, "-3": 1, "-4": 0}, "capture_of_a_carrier": {"charge_before": 0, "captures": "electron", "zero_phonon_line_eV": 3.01, "relaxation_energy_eV": 3.03, "mean_phonon_energy_meV": 38, "huang_rhys_factor": 80.6, "classical_barrier_to_nonradiative_capture_eV": 0.0, "emission_peak_if_radiative_eV": null, "emission_width_at_300_K_eV": null}}, "ground_state": {"method": "r²SCAN", "program": "our DFT code", "energy_above_hull_meV_per_atom": 0, "magnetic_order": "none"}, "notes_on_the_results": {"notes": ["Aligned by the mean electrostatic potential, HSE06's valence-band top lies 0.78 eV below r²SCAN's, and its conduction-band bottom 0.21 eV above r²SCAN's, whose gap is 4.83 eV with the supercell's settings. Unless it is said below, a deep level stays put while those edges move, so its depth changes by that edge's shift.", "The level (0/−2) takes more than one electron at once, but there the charge −1 lies 0.05 eV higher, so near that a negative U isn't shown. The level (−2/−3) isn't settled, since if the localised hole comes out too deep, it comes out too near the valence band. The crossing (−2/−4) doesn't depend on that, and lies 3.22 eV above the valence-band top. At the level (−3/−4) the hole is localised on a single O (one with 4 Ba neighbours). Its energy is taken from the orbital that it empties, in the distorted cell with that orbital filled, since r²SCAN would spread it out, and moves with the valence-band top from r²SCAN to HSE06.", "At a charge of −4, one Ba atom nearby moves 1.4 Å towards the site, and then has 5 O at 2.47 to 2.95 Å. At a charge of −2, one O atom nearby moves 1.4 Å, and then has 1 O at 1.51 Å. At a charge of 0, one O atom nearby moves 1.6 Å, into the empty site, and then has 2 O at 1.47 Å. At a charge of +1, with one unpaired electron and 73% of the atoms' spin on two O, one O atom nearby moves 2.7 Å, into the empty site, and then has 1 O at 1.38 Å, while one other O atom moves 2.2 Å, and 4 atoms have between them formed 2 O–O bonds of 1.39 Å. At a charge of +2, one O atom nearby moves 2.4 Å, into the empty site, and then has 1 O at 1.35 Å, while one other O atom moves 1.5 Å, and 4 atoms have between them formed 2 O–O bonds of 1.35 Å. At a charge of −3 the defect has the localised hole. 78% of its orbital is on one O, with 10% on one Ba nearby. The O's 4 bonds to Ba, of 2.37 to 2.74 Å, lengthen by between 0.12 and 0.23 Å. The O moves 0.19 Å relative to those neighbours.", "At a charge of 0 the defect can capture an electron from the conduction-band bottom, which frees 3.01 eV. The atoms then move, by 7.2 amu^½ Å in mass-weighted distance, and give 3.03 eV to phonons, which is more than that, so it gives off no light. Of that relaxation, 0.39 eV is the correction for the cell's size, mostly for the ions' polarisation beyond it. The motion and its forces are only those within the cell. By the forces that set off that motion, the phonons' mean energy is 38 meV, and so the Huang–Rhys factor is 81. The two states' parabolas cross 0.00 eV up, which is the classical barrier to capture without light. Any error in HSE06's gap passes into these energies. This capture is at the level (0/−1), 2.81 eV above the valence-band top and 3.01 eV below the conduction-band bottom. That isn't among the levels above, since the state at a charge of −1 misses being stable by 0.05 eV where it comes nearest. In that state, with one unpaired electron and 80% of the atoms' spin on two O, one O atom nearby moves 1.5 Å, and then has 1 O at 1.42 Å. Stiff modes rule the phonons' mean energy, so the Huang–Rhys factor is a lower bound. The electron is taken from its band's edge, though by this method it first traps itself in this crystal, by 0.62 eV, which would lower the zero-phonon line by as much. In our tests in GaN, this method's emission peaks were 0.15 to 0.9 eV too low.", "By this method a hole also traps itself in the perfect crystal, by 0.92 eV, so no more than the rest of its depth binds it to the defect.", "These numbers aren't settled, and are only for information. Counted from the valence-band top, the runs put the level (−2/−3) at 3.07 eV.", "O₂ is taken as no richer than at 1000 K and 1 bar, and all else is at 0 K. With the Fermi level less than 0.62 eV above the valence-band top, or less than 2.10 eV below the conduction-band bottom, its energy is below zero, so it would form until it had pushed the Fermi level back.", "The size correction reaches 2.8 eV, so the energy at a charge of −4 is less sure. By this method, the last hole at a charge of +3 is bound hardly more deeply, if at all, than one that traps itself in the perfect crystal, which gains 0.92 eV with its self-interaction avoided. So it may belong or pass to the host, and that charge may not be stable. The charge −3 is stable by only 0.14 eV, which is within this method's error, so it may not be stable at all. Its structure at a charge of +3 isn't described here, and may differ by bonds that are broken or made. Only the nearest neighbours are listed, so longer bonds may be left out. HSE06 often makes so wide a gap too narrow, by a few tenths of an eV or, in the widest, by over 2 eV, so levels may lie further from one edge or both than is given, and one just inside the true gap may be missed. The edges' error also passes into the formation energies of charged states, and of those with a shallow or localised carrier."]}, "run_times": {"this_property": ["Our DFT code, r²SCAN single point (28 atoms, 24 k-points): 15 s on 4 vCPUs (AMD EPYC).", "Our DFT code, HSE06 single point with band energies (28 atoms, 12 k-points, bands at 1 k-point): 2.2 min on 16 vCPUs (AMD EPYC).", "Our DFT code, r²SCAN single point with band energies (28 atoms, 40 k-points, bands at 4 k-points): 11 s on 16 vCPUs (AMD EPYC).", "Our DFT code, r²SCAN DFPT Γ-point phonons, permittivity and Born charges with their ground state (28 atoms, 24 k-points, further k-points of its own for the field's response): 2.0 min on 16 vCPUs (AMD EPYC).", "pydefect, finite-size charge corrections, 76 runs: 2 to 4 s each on 4 vCPUs, summing to 2.8 min.", "Its runs, timed or not, include those on the perfect crystal, and any on an element, but not those behind its hull of competing phases."]}}